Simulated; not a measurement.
{"formula": "CuHg2AlSe4", "space_group": "I-4", "property": "point defect", "of": {"defect": "V on Cu's site"}, "method": {"name": "r²SCAN+rVV10 supercell at one k-point, searched from several starting structures in PBEsol, corrected for its size, and set against HSE06's band edges", "program": "VASP 6.6.1, with our DFT code for the band edges and the permittivity, and pydefect 0.10.1 for the correction", "known_error": "Twenty-nine levels of Ti to Cu, nearly all in tetrahedral semiconductors, were 0.2 eV from measured ones on average, but both in gaps of over 3.5 eV were 0.8 too high; formation energies were 0.5 eV off for Schottky and Frenkel pairs, nearly all in halides, and a like calculation of neutral oxygen vacancies was 0.8 eV off."}, "notes": ["Only the nearest neighbours are listed, so longer bonds may be left out.", "The remaining notes are on the crystal's structure and ground state.", "r²SCAN+rVV10 puts Cu's and Ag's filled d levels too high, so such a compound's gap is typically 0.6 to 1.1 eV too narrow, and can close."], "caution": "Some of these results are doubtful; see the notes after them.", "structure": {"cell": {"a": 5.887, "c": 11.466}, "sites": [["Cu", "2a", 0, 0, 0], ["Hg", "2b", 0, 0, 0.5], ["Hg", "2c", 0, 0.5, 0.25], ["Al", "2d", 0, 0.5, 0.75], ["Se", "8g", 0.21, 0.2506, 0.8758]], "relaxed_in": "r²SCAN+rVV10", "starting_structure": "a calculated one from the Alexandria database"}, "values": {"host_band_gap_eV": 0.87, "stable_charges": [2, 1, 0], "further_charges_may_be_stable": true, "transition_levels": [{"charges": "+2/+1", "above_valence_band_eV": 0.73, "below_conduction_band_eV": 0.14}, {"charges": "+1/0", "above_valence_band_eV": null, "below_conduction_band_eV": null}], "formation_energy_with_fermi_level_at_valence_band_top_eV": {"+4": 1.07, "+2": 0.26, "+1": 0.99, "0": null}, "formation_energy_with_fermi_level_in_mid_gap_eV": 1.14, "growth_for_these_energies": {"favours_the_defect": "most", "chemical_potentials_from_elements_at_0_K_eV": {"V": -2.05, "Cu": -0.1}, "in_equilibrium_with": ["the phases into which the crystal would decompose, in its place", "elemental Hg", "solid HgSe from the Materials Project", "solid CuAlSe₂ from the Materials Project", "solid HgAl₂Se₄ from the Materials Project", "solid Cu₃VSe₄ from the Materials Project"]}, "unpaired_electrons": {"+2": 2, "+1": 3}}, "ground_state": {"method": "r²SCAN+rVV10", "program": "our DFT code", "energy_above_hull_meV_per_atom": 7, "magnetic_order": "none"}, "notes_on_the_results": {"notes": ["Charges from +4 to 0 were calculated, in a supercell of 48 atoms whose images lie 10.9 Å apart. There, at one mean-value k-point, away from Γ, VASP relaxed 27 defect structures with PBEsol, and then, with r²SCAN+rVV10, the best at each charge that the defect held. A relaxation stops, often at its first step in the second functional, once it is predicted to gain under 4 meV more in the first or 8 meV in the second, and that gain is counted. One that runs out of steps may have up to 50 meV left. The size correction (after Kumagai and Oba) uses a static permittivity of 16.1 to 18.8 by axis, from our DFT code's perturbation theory with r²SCAN. That functional gives this crystal a direct gap of only 0.18 eV, so the permittivity is a rough one, from a coarse k-mesh that avoids the points of high symmetry.", "Aligned by the mean electrostatic potential, HSE06's valence-band top lies 0.49 eV below r²SCAN+rVV10's, and its conduction-band bottom 0.23 eV above r²SCAN+rVV10's, whose gap is 0.16 eV with the supercell's settings. These values leave out spin–orbit coupling, which narrows the ground state's gap by 0.05 eV. Unless it is said below, a deep level stays put while those edges move, so its depth changes by that edge's shift.", "The level (+1/0) isn't given: a further electron may well be held like the one before it, but this method can't show how deeply. It isn't known whether the defect can turn negative.", "At a charge of +2, with two unpaired electrons and 89% of the atoms' spin on one V, it has 4 Se at 2.45 Å, where Cu had 4 Se at 2.39 Å. At a charge of +1, with three unpaired electrons and 91% of the atoms' spin on one V, it has 4 Se at 2.51 Å, where Cu had 4 Se at 2.39 Å.", "These energies put the crystal 7 meV per atom above its competing phases of other formulas, which is within the functional's error, so it is taken as level with them, which narrows the chemical potentials' range or fixes them.", "Where V has a partly filled d or f shell, its levels are less sure, since r²SCAN misplaces such a shell. At a charge of +4 a state with four unpaired electrons lay lowest in PBEsol, but had some of its charge in a band. So the one that was kept, with no unpaired electrons, may be an excited state, and that charge more stable than it seems.", "These further numbers aren't settled. By r²SCAN+rVV10's own states, at +4, +3, +2, +1 and 0, (+1/0) lies 0.95 eV inside the conduction band. A carrier in a wide orbital is counted from its band edge there, and moves with it from r²SCAN to HSE06. The energy of so spread an electron depends on the cell. At its one k-point, the perfect crystal's lowest empty level lies 1.13 eV above the conduction-band bottom.", "These numbers aren't settled, and are only for information. With the Fermi level at the valence-band top, the formation energy came out at 1.86 eV or less at a charge of 0. A bound isn't a run's energy, but that of the next charge with a weakly bound carrier added."]}, "run_times": {"this_property": ["Our DFT code, r²SCAN single point, 2 runs (8 atoms): 8 s (4×4×4 k-mesh) and 17 s (200 k-points) on 4 vCPUs (AMD EPYC).", "Our DFT code, r²SCAN single point with band energies, 4 runs (8 atoms): from 13 s (128 k-points, bands at 3 k-points) to 29 s (128 k-points, bands at 97 k-points) on 4 vCPUs (AMD EPYC), summing to 69 s.", "Our DFT code, HSE06 single point with band energies, 2 runs (8 atoms, 75 k-points): 59 s (bands at 1 k-point) and 81 s (bands at 3 k-points) on 16 vCPUs (AMD EPYC).", "Our DFT code, HSE06 single point (8 atoms, 75 k-points): 58 s on 16 vCPUs (AMD EPYC).", "Our DFT code, r²SCAN DFPT permittivity and Born charges with their ground state (8 atoms, 4×4×4 k-mesh): 3.1 min on 16 vCPUs (AMD EPYC).", "Our DFT code, r²SCAN DFPT Γ-point phonons with their ground state (8 atoms, 4×4×4 k-mesh): 12 min on 16 vCPUs (AMD EPYC).", "pydefect, finite-size charge corrections, 26 runs: 2 to 3 s each on 4 vCPUs (Intel Xeon), summing to 54 s.", "Its runs, timed or not, include those on the perfect crystal, and any on an element, but not those behind its hull of competing phases."]}}